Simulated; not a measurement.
{"formula": "Ba2SnO4", "space_group": "I4/mmm", "property": "point defect", "of": {"defect": "Cr on Sn's site"}, "method": {"name": "r²SCAN supercell at one k-point, searched from several starting structures in PBEsol, corrected for its size, and set against HSE06's band edges", "program": "VASP 6.6.1, with our DFT code for the band edges and the permittivity, and pydefect 0.10.1 for the correction", "known_error": "Twenty-nine levels of Ti to Cu, nearly all in tetrahedral semiconductors, were 0.2 eV from measured ones on average, but both in gaps of over 3.5 eV were 0.8 too high; formation energies were 0.5 eV off for Schottky and Frenkel pairs, nearly all in halides, and a like calculation of neutral oxygen vacancies was 0.8 eV off."}, "notes": ["Charges from +2 to −2 were calculated, in a supercell of 63 atoms whose images lie 11.1 Å apart. There, at one k-point, VASP relaxed 21 defect structures with PBEsol, and then, with r²SCAN, the best at each charge that the defect held. A relaxation stops, often at its first step in the second functional, once it is predicted to gain under 4 meV more in the first or 8 meV in the second, and that gain is counted. One that runs out of steps may have up to 50 meV left. The size correction (after Kumagai and Oba) uses a static permittivity of 12.9 to 19.6 by axis.", "Where Cr has a partly filled d or f shell, its levels are less sure, since r²SCAN misplaces such a shell.", "Only the nearest neighbours are listed, so longer bonds may be left out.", "The remaining notes are on the crystal's structure and ground state.", "The gap in r²SCAN is typically 20 to 30% too narrow, by our tests."], "caution": "Some of these results are doubtful; see the notes after them.", "structure": {"cell": {"a": 4.159, "c": 13.311}, "sites": [["Ba", "4e", 0, 0, 0.3538], ["Sn", "2a", 0, 0, 0], ["O", "4c", 0, 0.5, 0], ["O", "4e", 0, 0, 0.1552]], "relaxed_in": "r²SCAN", "starting_structure": "a measured one from the Crystallography Open Database"}, "values": {"stable_charges": null, "transition_levels": null, "formation_energy_with_fermi_level_at_valence_band_top_eV": null, "formation_energy_with_fermi_level_in_mid_gap_eV": null}, "ground_state": {"method": "r²SCAN", "program": "our DFT code", "energy_above_hull_meV_per_atom": 0, "magnetic_order": "none"}, "notes_on_the_results": {"notes": ["The band edges are HSE06's, by our DFT code, 4.4 eV apart. Aligned by the mean electrostatic potential, HSE06's valence-band top lies 0.77 eV below r²SCAN's, and its conduction-band bottom 0.16 eV above r²SCAN's, whose gap is 3.44 eV with the supercell's settings. These values leave out spin–orbit coupling, which hardly changes the ground state's gap. Unless it is said below, a deep level stays put while those edges move, so its depth changes by that edge's shift.", "The defect's levels aren't settled, since at a charge of −2 a run didn't finish or didn't settle.", "The study goes on without counting those runs of the defect, so none of the numbers below is settled. That leaves no calculated state at a charge of −2, though one there may be stable. It may lie far lower, so any formation energy below may be far too high, and any charge beyond those that were calculated is a guess. As the Fermi level rises through the gap, the defect's charge goes from +2 to +1, then 0, then −1. (+2/+1) lies 1.03 eV above the valence-band top and 3.34 eV below the conduction-band bottom. (+1/0) lies 1.70 eV above the valence-band top and 2.67 eV below the conduction-band bottom. (0/−1) lies 2.39 eV above the valence-band top and 1.98 eV below the conduction-band bottom.", "At a charge of +2, it has 6 O at 1.81 to 1.90 Å, where Sn had 6 O at 2.08 Å. At a charge of +1, with one unpaired electron and 78% of the atoms' spin on one Cr, it has 6 O at 1.79 to 1.98 Å, where Sn had 6 O at 2.08 Å. At a charge of 0, with two unpaired electrons and 93% of the atoms' spin on one Cr, it has 6 O at 1.91 to 2.02 Å, where Sn had 6 O at 2.08 Å. At a charge of −1, with three unpaired electrons and 97% of the atoms' spin on one Cr, it has 6 O at 2.04 Å, where Sn had 6 O at 2.08 Å.", "Formation energy, not settled: 0.66 eV with the Fermi level in mid-gap (−2.07 eV at the valence-band top and −1.33 eV at the conduction-band bottom), under the conditions of growth that favour the defect most, with chemical potentials, counted from the elements at 0 K, of −1.21 eV for Cr and 0.00 eV for Sn, in equilibrium with solid Ba₂CrO₄ from the Materials Project. Where the energy is below zero, the defect would form until it had moved the Fermi level.", "At a charge of −1 the defect can capture a hole from the valence-band top, which frees 2.39 eV. Its luminescence isn't settled, since its levels aren't, so these numbers are only for information. The atoms then move, by 1.5 amu^½ Å in mass-weighted distance, and give 0.83 eV to phonons, so the emission peaks at 1.56 eV. Of that relaxation, 0.36 eV is the correction for the cell's size, mostly for the ions' polarisation beyond it. The motion and its forces are only those within the cell. By the forces that set off that motion, the phonons' mean energy is 63 meV, and so the Huang–Rhys factor is 13. That makes the band 0.54 eV wide at half its height in the cold, and 0.59 eV at 300 K. The two states' parabolas cross 0.73 eV up, which is the classical barrier to capture without light. Any error in HSE06's gap passes into these energies."]}, "run_times": {"this_property": ["Our DFT code, r²SCAN single point (7 atoms, 72 k-points): 4 s on 4 vCPUs (Intel Xeon).", "Our DFT code, HSE06 single point with band energies (7 atoms, 75 k-points, bands at 4 k-points): 42 s on 16 vCPUs (Intel Xeon).", "Our DFT code, r²SCAN single point with band energies (7 atoms, 147 k-points, bands at 4 k-points): 4 s on 4 vCPUs (Intel Xeon).", "Our DFT code, r²SCAN DFPT Γ-point phonons, permittivity and Born charges with their ground state (7 atoms, 72 k-points, 72-point k-mesh for the field's response in a reduced basis): 4.4 min on 4 vCPUs (Intel Xeon).", "pydefect, finite-size charge corrections, 19 runs: 2 to 3 s each on 4 vCPUs (AMD EPYC), summing to 45 s.", "Its runs, timed or not, include those on the perfect crystal, and any on an element, but not those behind its hull of competing phases."]}}